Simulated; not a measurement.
{"formula": "NaTl2IrF6", "space_group": "Fm-3m", "property": "Bader charges", "method": {"name": "r²SCAN, with Bader's analysis of the density", "program": "our DFT code", "known_error": "In our tests on over 100 crystals, our DFT code's and VASP's mean charges of an element differed by 0.01 e in the median, and by about 0.3 e at most, in perchlorates, where our DFT code's match a calculation with all the electrons."}, "notes": ["A Bader charge is not an oxidation state: in a salt it's usually smaller, and in an alloy it also counts how the atoms share the space.", "Our own script averages the atoms' charges, and gives any maximum of the density on a bond between two like atoms of a non-metal or metalloid to those atoms.", "The values leave out spin–orbit coupling.", "The remaining notes are on the crystal's structure and ground state.", "In our tests on compounds of Rh, Ir, Pd, Pt or Au with oxygen or a halogen, the gap in r²SCAN was typically 30 to 50% narrower than HSE06's, which may itself be too wide.", "With spin–orbit coupling a gap in r²SCAN is usually too narrow, so it needn't be nearer the real one than the gap without."], "values": {"mean_charges_e": {"Na": 0.91, "Tl": 0.89, "Ir": 1.7, "F": -0.73}, "mean_basin_volumes_Å3": {"Na": 7.5, "Tl": 26.5, "Ir": 13.3, "F": 13.5}}, "structure": {"cell": {"a": 8.518}, "sites": [["Na", "4a", 0, 0, 0], ["Tl", "8c", 0.25, 0.25, 0.25], ["Ir", "4b", 0.5, 0.5, 0.5], ["F", "24e", 0.2632, 0, 0]], "relaxed_in": "r²SCAN", "starting_structure": "a calculated one from the Alexandria database"}, "ground_state": {"method": "r²SCAN", "program": "our DFT code", "energy_above_hull_meV_per_atom": 0, "magnetic_order": "none"}, "run_times": {"this_property": ["Our DFT code, r²SCAN single point with Bader charges (10 atoms, 6×6×6 k-mesh): 9 s on 4 vCPUs (Intel Xeon)."]}}